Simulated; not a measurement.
{"series": "Sn adatoms on Si(111), with different endings", "what_changes": "the surface's ending", "about": "These values are gathered from the members' own records, and the series may have further members that aren't given here. A pair of members is compared in the methods that have both. The methods disagree on it if two put it in opposite orders, each by more than any stated margin, and it's otherwise too close to tell if one is within that margin. Signs are counted likewise. A percentage is null where the mean size is within the margin. Agreement between methods doesn't show that they're right.", "quantities": [{"quantity": "adsorption energy, in eV", "methods_and_checks": ["Plane-wave PAW in the DFT code. Sites and paths were searched on a learned potential that was corrected to each member's first method, and were converged in every semilocal one, while any hybrid's values are single points. An adsorption energy is from the clean slab and the free atom, and is negative where the atom binds. Against 26 measured adsorption energies of metal atoms, nearly all on metals, r²SCAN+rVV10's median error is 26% (0.53 eV; always guessing the measured median gives 15%), and it binds too strongly in 21. That misses our mark of 10%."], "members": [{"member": "Si(111), with one CH₃ on each top Si atom", "note": "Its own record lists a doubt, and the adatom is only metastable on the surface. The search's lowest site opens no bond of the surface's caps. A separate start, with the atom inside one of the surface's bonds to H, ended with one C–H bond open, 0.23 eV lower in r²SCAN+rVV10. So any barriers are those of a metastable adatom, and the barrier to that reaction wasn't calculated. Any adsorption energy in this series is that of the opened structure.", "r²SCAN+rVV10": -0.647, "rev-vdW-DF2": -0.683, "PBEsol": -0.812}, {"member": "Si(111), with one Cl on each top Si atom", "note": "Its own record lists a doubt, and the adatom is only metastable on the surface. A rearranged structure has an adsorption energy of -1.25 eV in r²SCAN+rVV10.", "r²SCAN+rVV10": -0.883, "rev-vdW-DF2": -1.124, "PBEsol": -1.392, "HSE06+D3(BJ)": -1.046}, {"member": "Si(111), with one F on each top Si atom", "note": "Its own record lists a doubt, and the adatom is only metastable on the surface. A rearranged structure has an adsorption energy of -1.85 eV in r²SCAN+rVV10.", "r²SCAN+rVV10": -0.984, "PBEsol": -1.295, "HSE06+D3(BJ)": -1.018}, {"member": "Si(111), with one H on each top Si atom", "note": "Its own record lists a doubt. Its lowest site has opened a bond of the surface's caps.", "r²SCAN+rVV10": -1.55, "rev-vdW-DF2": -1.615, "PBEsol": -1.773, "HSE06+D3(BJ)": -1.74}], "agreement": {"margin": 0.02, "all methods": {"on_each_member's_sign": {"agree": 4, "disagree": 0}, "on_each_pair's_order": {"agree": 5, "disagree": 1}}, "PBEsol against r²SCAN+rVV10": {"on_each_member's_sign": {"agree": 4, "disagree": 0}, "on_each_pair's_order": {"agree": 5, "disagree": 1}, "mean_difference": -0.302, "mean_absolute_difference_as_percent_of_the_mean_size": 29.7, "mean_absolute_difference_in_changes_between_members_as_percent_of_their_mean_size": 39.9}, "rev-vdW-DF2 against r²SCAN+rVV10": {"on_each_member's_sign": {"agree": 3, "disagree": 0}, "on_each_pair's_order": {"agree": 3, "disagree": 0}, "mean_difference": -0.114, "mean_absolute_difference_as_percent_of_the_mean_size": 11.1, "mean_absolute_difference_in_changes_between_members_as_percent_of_their_mean_size": 22.7}, "HSE06+D3(BJ) against r²SCAN+rVV10": {"on_each_member's_sign": {"agree": 3, "disagree": 0}, "on_each_pair's_order": {"agree": 2, "disagree": 1}, "mean_difference": -0.129, "mean_absolute_difference_as_percent_of_the_mean_size": 11.3, "mean_absolute_difference_in_changes_between_members_as_percent_of_their_mean_size": 23.4}}}, {"quantity": "barrier for hopping, in the easiest direction, in eV", "methods_and_checks": ["Plane-wave PAW in the DFT code. Sites and paths were searched on a learned potential that was corrected to each member's first method, and were converged in every semilocal one, while any hybrid's values are single points. A barrier for hopping is the highest saddle on the lowest route that was found from the adatom's lowest site to a copy of it, less that site's energy. On flat faces, mostly of metals, r²SCAN+rVV10's barriers have a median error of 26% against 87 measurements, which misses our mark of 20%. Only 9 of them weren't on metals."], "members": [{"member": "Si(111), with one Cl on each top Si atom", "note": "Its own record lists a doubt, and the adatom is only metastable on the surface. A rearranged structure has an adsorption energy of -1.25 eV in r²SCAN+rVV10.", "r²SCAN+rVV10": 0.443, "rev-vdW-DF2": 0.52, "PBEsol": 0.558, "HSE06": 0.51}, {"member": "Si(111), with one H on each top Si atom", "note": "Its own record lists a doubt. Its lowest site has opened a bond of the surface's caps.", "r²SCAN+rVV10": 0.869, "rev-vdW-DF2": 0.904, "PBEsol": 0.695, "HSE06": 0.936}], "agreement": {"margin": 0.02, "all methods": {"on_each_member's_sign": {"agree": 2, "disagree": 0}, "on_each_pair's_order": {"agree": 1, "disagree": 0}}, "rev-vdW-DF2 against r²SCAN+rVV10": {"on_each_member's_sign": {"agree": 2, "disagree": 0}, "on_each_pair's_order": {"agree": 1, "disagree": 0}, "mean_difference": 0.056, "mean_absolute_difference_as_percent_of_the_mean_size": 8.5, "mean_absolute_difference_in_changes_between_members_as_percent_of_their_mean_size": 9.9}, "PBEsol against r²SCAN+rVV10": {"on_each_member's_sign": {"agree": 2, "disagree": 0}, "on_each_pair's_order": {"agree": 1, "disagree": 0}, "mean_difference": -0.0295, "mean_absolute_difference_as_percent_of_the_mean_size": 22.0, "mean_absolute_difference_in_changes_between_members_as_percent_of_their_mean_size": 67.8}, "HSE06 against r²SCAN+rVV10": {"on_each_member's_sign": {"agree": 2, "disagree": 0}, "on_each_pair's_order": {"agree": 1, "disagree": 0}, "mean_difference": 0.067, "mean_absolute_difference_as_percent_of_the_mean_size": 10.2, "mean_absolute_difference_in_changes_between_members_as_percent_of_their_mean_size": 0.0}}}]}